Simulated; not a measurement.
{"formula": "Y2RuGa2", "space_group": "C2/m", "property": "orbital make-up of the electronic states", "method": {"name": "r²SCAN, with Löwdin's projections of the states", "program": "our DFT code", "known_error": "In our tests on 61 crystals, our DFT code and VASP agreed within 0.05 eV on a centre and 1 point on a share nine times in ten, but another choice of orbitals often changes a share by 10 to 60% of itself, and typically moves a centre by 0.1 eV, or by 0.3 for an early metal's d and 0.7 for a metal's p."}, "notes": ["Our DFT code projects the states on free atoms' orbitals, made orthogonal by Löwdin's method, and our own script averages over energy, so counts and shares are approximate.", "A shell's centre is the mean energy of the middle 80% of its filled states, over all its element's atoms, and its marks are the means around their 10% and 90% points. Its count includes its share of the bonds, so a formally empty shell has one too.", "Energies are from the Fermi level, and states are counted down to −12 eV, or −17 for Y 4d, Ga 4s and Ga 4p. A shell may have gaps between its marks, so its centre is a mean and needn't be a level. Weight in a distant band can pull a mark far out, and the centre too.", "Densities of states are of both spins, and are converged to about 5%, except beside narrow peaks and in dips. Those at the Fermi level are averaged over about 0.1 eV, so beside a steep edge they take in its tail.", "The rest of the states lies in shells that aren't named, such as most elements' outer s, or in no orbital, as between the atoms. Most metals' empty p shells aren't projected on, so their neighbours' counts and shares take in part of that weight.", "The d shell of Y is wide enough to take in part of the neighbours' states, so its weight in the filled states and at the Fermi level can be too high."], "structure": {"cell": {"a": 10.412, "b": 4.348, "c": 10.53, "beta": 117.96}, "sites": [["Y", "4i", 0.0069, 0, 0.33], ["Y", "4i", 0.1905, 0, 0.1125], ["Ru", "4i", 0.2782, 0, 0.6316], ["Ga", "4i", 0.3507, 0, 0.4331], ["Ga", "4i", 0.4912, 0, 0.1184]], "relaxed_in": "r²SCAN", "starting_structure": "a calculated one from the Alexandria database"}, "values": {"filled_shells": {"Y 4d": {"electrons_per_atom": 1.9, "centre_eV": -1.93, "lower_mark_eV": -5.9, "upper_mark_eV": -0.3}, "Ru 4d": {"electrons_per_atom": 7.5, "centre_eV": -1.93, "lower_mark_eV": -3.6, "upper_mark_eV": -0.7}, "Ga 4s": {"electrons_per_atom": 1.1, "centre_eV": -6.57, "lower_mark_eV": -8.0, "upper_mark_eV": -3.2}, "Ga 4p": {"electrons_per_atom": 2.3, "centre_eV": -2.21, "lower_mark_eV": -4.9, "upper_mark_eV": -0.5}}, "states_at_the_fermi_level_per_eV_per_atom": 0.66, "mean_states_per_eV_per_atom_in_ranges_from_the_fermi_level": {"−1.5 to 0 eV": 0.87, "−0.3 to 0 eV": 0.69, "0 to 0.3 eV": 0.73, "0 to 1.5 eV": 0.64}, "shares_at_the_fermi_level_percent": {"Y 4d": 42, "Ga 4p": 29, "Ru 4d": 20, "Ga 4s": 2, "the rest": 7}, "states_at_the_fermi_level_per_eV_per_atom_of_its_element": {"Y 4d": 0.69, "Ru 4d": 0.66, "Ga 4s": 0.028, "Ga 4p": 0.48}}, "ground_state": {"method": "r²SCAN", "program": "our DFT code", "energy_above_hull_meV_per_atom": 12, "magnetic_order": "none"}, "notes_on_the_results": {"notes": ["Within 1.5 eV of the Fermi level the density of states, per eV and atom and averaged over about 0.1 eV, is highest (1.19) at −1.20 eV. It stays above half of that from −2.88 to +0.33 eV, which reaches beyond those 1.5 eV. Within 1.5 eV of the Fermi level it is lowest (0.54) at +0.40 eV."]}, "run_times": {"this_property": ["Our DFT code, r²SCAN single point with density of states (10 atoms, 9×9×9 k-mesh, 17×17×17 k-mesh for the density of states): 1.7 min on 16 vCPUs (AMD EPYC)."]}}